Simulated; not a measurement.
{"formula": "CuCo3(PO4)4", "space_group": "Pm", "property": "relaxed structure and formation energy", "method": {"name": "r²SCAN+U (U = 3 eV on Cu and 2.3 eV on Co)", "program": "dft", "known_error": "On oxides, oxysalts and halides of mono- and divalent Cu in our tests, each left out of the fit of its elements' energies, it missed measured formation enthalpies by 0.02 eV per atom on average. Its competing phases and elements may have used one too. Put on one zero, their energies agreed within 0.13 meV per atom in nine of ten, but about one magnetic run in fifty ended in another state."}, "notes": ["DFT took every step of the relaxation. No distortion of lower symmetry was looked for, except any that an order of spins or orbitals brings, so the crystal may be unstable against one.", "The hull is built from a list of measured and predicted phases of these elements, in the same method. Most of those were relaxed by a learned potential and then loosely by DFT, which in a few left the potential's cell as it was.", "The energies of the metals with a U, and of O₂, F₂ and Cl₂, each have a shift that is fitted to measured formation enthalpies.", "A label such as Co1 counts that element's sites, in the structure's order.", "The formation energy is relative to Cu's fitted energy, Co's fitted energy, black P (measured enthalpies usually start from red P or else from white P, which lies higher) and O₂'s fitted energy.", "Its gap is called direct or indirect in the zone of the magnetic cell, which is twice as large as the crystal's primitive cell and folds its bands.", "In our tests on oxides, the gap in r²SCAN with a U missed measured ones by 0.5 eV on average, and was about as often too wide as too narrow.", "r²SCAN+U can choose the wrong magnetic order, or give one to a crystal that really has none."], "caution": "Some of these results are doubtful; see the notes after them.", "structure": {"cell": {"a": 4.774, "b": 5.816, "c": 9.813, "beta": 93.03}, "sites": [["Cu", "1a", -0.0187, 0, 0.0048], ["Co", "1a", 0.2897, 0, 0.5224], ["Co", "1b", 0.4162, 0.5, 0.0945], ["Co", "1b", 0.7734, 0.5, 0.5954], ["P", "1a", 0.4593, 0, 0.2069], ["P", "1a", 0.7748, 0, 0.7069], ["P", "1b", 0.2472, 0.5, 0.4059], ["P", "1b", 0.9308, 0.5, 0.9047], ["O", "1a", 0.0856, 0, 0.6889], ["O", "1a", 0.1375, 0, 0.1767], ["O", "1a", 0.505, 0, 0.3611], ["O", "1a", 0.7233, 0, 0.86], ["O", "1b", 0.1836, 0.5, 0.2536], ["O", "1b", 0.5678, 0.5, 0.43], ["O", "1b", 0.6214, 0.5, 0.9231], ["O", "1b", 1.0012, 0.5, 0.7542], ["O", "2c", 0.0979, 0.3025, 0.981], ["O", "2c", 0.1098, 0.2923, 0.478], ["O", "2c", 0.5896, 0.2134, 0.1416], ["O", "2c", 0.6108, 0.2024, 0.6338]], "relaxed_in": "r²SCAN+U (U = 3 eV on Cu and 2.3 eV on Co)", "before_relaxation": {"source": "a calculated one from the Alexandria database", "space_group": "Pm", "cell": {"a": 4.945, "b": 5.912, "c": 10.036, "beta": 94.23}, "sites": [["Cu", "1a", 0, 0, 0], ["Co", "1a", 0.2939, 0, 0.5162], ["Co", "1b", 0.4162, 0.5, 0.0989], ["Co", "1b", 0.736, 0.5, 0.6027], ["P", "1a", 0.4561, 0, 0.2074], ["P", "1a", 0.7968, 0, 0.7018], ["P", "1b", 0.2516, 0.5, 0.4047], ["P", "1b", 0.9176, 0.5, 0.911], ["O", "1a", 0.0966, 0, 0.6805], ["O", "1a", 0.1424, 0, 0.1743], ["O", "1a", 0.5048, 0, 0.36], ["O", "1a", 0.7511, 0, 0.8525], ["O", "1b", 0.1901, 0.5, 0.2536], ["O", "1b", 0.5662, 0.5, 0.4332], ["O", "1b", 0.6189, 0.5, 0.9333], ["O", "1b", 0.9665, 0.5, 0.7606], ["O", "2c", 0.0921, 0.3054, 0.9835], ["O", "2c", 0.1261, 0.2901, 0.473], ["O", "2c", 0.5816, 0.2132, 0.145], ["O", "2c", 0.6272, 0.1977, 0.63]]}}, "values": {"formation_energy_eV_per_atom": -1.81, "energy_above_hull_meV_per_atom": 96, "band_gap_eV": 0.46, "gap_is_direct": true, "least_direct_gap_eV": 0.46, "density_g_per_cm3": 3.79, "volume_Å3_per_atom": 11.34, "magnetic_order": "antiferromagnetic", "kind_of_order_is_decided_in_this_method": false, "net_moment_μB_per_formula_unit": 0.0, "dimensions_of_bonding": 3, "is_polar": true, "nearest_neighbours_Å": {"P–O": 1.5, "Cu–O": 1.81, "Co–O": 1.85}, "neighbours": {"Cu": "4 O (1 at 1.81, 1 at 1.83 and 2 at 1.86 Å) [CuO₄, with angles of 90, 96, 141 and 162°]", "Co1": "6 O (4 at 1.93 to 1.95 and 2 at 2.18 Å) [CoO₆ octahedron, uneven bonds, angles 65 to 122°]", "Co2": "6 O at 1.91 to 2.17 Å [CoO₆ octahedron, uneven bonds, angles 64 to 122°]", "Co3": "6 O (2 at 1.85, 2 at 1.94 and 2 at 2.36 Å)", "P1, P2, P3 and P4": "4 O at 1.50 to 1.57 Å", "O1, O3, O5, O6, O7, O8 and O11": "1 P at 1.50 to 1.54 Å and 1 Co at 1.85 to 1.99 Å (P–O–Co 128 to 140°)", "O2 and O4": "1 P at 1.54 to 1.55 Å and 1 Cu at 1.81 to 1.83 Å (P–O–Cu 122 to 129°)", "O9": "1 P at 1.57 Å, 1 Cu at 1.86 Å (P–O–Cu 127°) and 1 Co at 2.17 Å", "O10 and O12": "1 P at 1.56 to 1.57 Å and 2 Co (1 at 1.94 and 1 at 2.18 to 2.36 Å)"}, "shortest_distances_of_other_pairs_Å": {"Cu–Co": 3.65, "Co–Co": 3.76}, "lowest_mixture_of_other_formulas": [{"formula": "Co2P2O7", "space_group": "P2_1/c", "share_of_atoms": 0.688, "formation_energy_eV_per_atom": -2.133, "structure_is_from": "the Materials Project"}, {"formula": "Cu2P2O7", "space_group": "C2/c", "share_of_atoms": 0.229, "formation_energy_eV_per_atom": -1.918, "structure_is_from": "the Materials Project"}, {"formula": "O2", "share_of_atoms": 0.083}], "energy_above_that_mixture_meV_per_atom": 96, "lower_form_from_a_second_start": {"space_group": "Pm", "cell": {"a": 4.823, "b": 5.852, "c": 9.723, "beta": 92.43}, "sites": [["Cu", "1a", -0.007, 0, 0.0037], ["Co", "1a", 0.3125, 0, 0.533], ["Co", "1b", 0.4224, 0.5, 0.0948], ["Co", "1b", 0.8134, 0.5, 0.575], ["P", "1a", 0.4572, 0, 0.2089], ["P", "1a", 0.7699, 0, 0.7056], ["P", "1b", 0.238, 0.5, 0.4015], ["P", "1b", 0.9407, 0.5, 0.9026], ["O", "1a", 0.08, 0, 0.6816], ["O", "1a", 0.1406, 0, 0.1772], ["O", "1a", 0.492, 0, 0.3664], ["O", "1a", 0.7356, 0, 0.8619], ["O", "1b", 0.1778, 0.5, 0.2478], ["O", "1b", 0.5535, 0.5, 0.43], ["O", "1b", 0.636, 0.5, 0.9265], ["O", "1b", 0.9995, 0.5, 0.7492], ["O", "2c", 0.1077, 0.3019, 0.9769], ["O", "2c", 0.0961, 0.2953, 0.4735], ["O", "2c", 0.5903, 0.2129, 0.1462], ["O", "2c", 0.6108, 0.204, 0.6378]]}}, "notes_on_the_results": {"notes": ["Started from a learned potential's guess instead, DFT relaxes the crystal into another form, with space group Pm and 11.42 Å³ per atom, which is 12 meV per atom lower, and which the energy above the hull doesn't count. That form is antiferromagnetic, with moments of up to 3.01 μB within atomic spheres.", "Neighbours in that form: Cu has 4 O (1 at 1.80, 1 at 1.82 and 2 at 1.87 Å) [CuO₄, with angles of 91, 95, 141 and 160°]. Co1, Co2 and Co3 have 6 O at 1.85 to 2.19 Å [CoO₆ octahedron, uneven bonds, angles 64 to 122°]. P1, P2, P3 and P4 have 4 O at 1.50 to 1.57 Å. O1, O3, O5, O6, O7, O8 and O11 have 1 P at 1.50 to 1.54 Å and 1 Co at 1.85 to 1.97 Å (P–O–Co 129 to 146°). O2 and O4 have 1 P at 1.54 Å and 1 Cu at 1.80 to 1.82 Å (P–O–Cu 122 to 131°). O9 has 1 P at 1.57 Å, 1 Cu at 1.87 Å (P–O–Cu 128°) and 1 Co at 2.19 Å. O10 and O12 have 1 P at 1.55 to 1.56 Å and 2 Co at 2.09 to 2.10 Å. The shortest Cu–Co distance is 3.67 Å and Co–Co 3.81 Å.", "The other values and the later notes are of the crystal, and not of that form.", "No other structure of this formula was found to lie lower.", "In its magnetic order, a distortion strains the crystal by up to 0.2% and shifts atoms by up to 0.02 Å, which is averaged out in the structure that is given. Before that averaging, Co3 has 6 O (4 at 1.85 to 1.95 and 2 at 2.34 to 2.38 Å).", "Occupations of the d shells' natural orbitals, out of 1 for each spin, with U = 2.3 eV on Co and 3 eV on Cu: Cu, majority 0.99 × 4, 0.64 and minority 0.99 × 4, 0.59; Co1, majority 1.00 × 3, 0.99 × 2 and minority 0.99, 0.32, 0.27, 0.14, 0.13; Co2, majority 1.00 × 2, 0.99 × 3 and minority 0.99, 0.34, 0.26, 0.14, 0.13; Co3, majority 1.00 × 2, 0.99 × 2, 0.60 and minority 0.99 × 2, 0.26, 0.12, 0.08.", "The electrons with a U may settle in several states, and this is the lowest that a search found in this cell."]}, "run_times": {"relaxation_and_ground_state": ["The learned potential PET-OMat, first guess at the structure, which DFT may not use (24 atoms): 17 s on 4 vCPUs (AMD EPYC).", "r²SCAN+U single point, 9 runs (24 atoms): from 32 s (72 k-points, light settings) to 72 s (36 k-points, spin-polarised) on 4 vCPUs (AMD EPYC), summing to 7.5 min.", "r²SCAN+U single point, 76 runs: from 15 s (24 atoms, 96 k-points, light settings) to 7.8 min (48 atoms, 189 k-points, spin-polarised) on 16 vCPUs (AMD EPYC), summing to 64 min.", "r²SCAN+U search for the lowest filling of the orbitals, 2 runs (24 atoms, 12 k-points, spin-polarised, light settings): 4.2 to 4.9 min each on 4 vCPUs (AMD EPYC).", "r²SCAN+U search for the lowest filling of the orbitals, 2 runs (48 atoms, 8 k-points, spin-polarised, light settings): 23 to 95 s each on 16 vCPUs (AMD EPYC).", "r²SCAN+U relaxation, 7 runs: from 29 s (24 atoms, 72 k-points, 8 steps) to 3.3 min (48 atoms, 36 k-points, spin-polarised, 8 steps) on 16 vCPUs (AMD EPYC), summing to 8.5 min.", "r²SCAN+U single point with band energies, 2 runs (48 atoms, 189 k-points, spin-polarised): 5.6 min (bands at 60 k-points) and 8.2 min (bands at 181 k-points) on 16 vCPUs (AMD EPYC).", "Together these used 25 vCPU-hours."]}}